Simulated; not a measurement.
{"formula": "TlSr2YCl8", "space_group": "P2/m", "property": "band gap", "method": {"name": "HSE06, without phonons or spin–orbit coupling, but for the values that name the coupling", "program": "dft"}, "notes": ["The change that spin–orbit coupling makes to the gap is from HSE06 made self-consistent with it.", "In our tests on five halides of Tl or Pb, HSE06's gap with the coupling was 0.4 to 1.0 eV narrower than the measured one.", "Coordinates of k are in the reciprocal axes of the conventional cell."], "structure": {"cell": {"a": 6.434, "b": 8.963, "c": 6.566, "beta": 89.65}, "sites": [["Tl", "1a", 0, 0, 0], ["Sr", "2l", 0.5, 0.2493, 0.5], ["Y", "1b", 0, 0.5, 0], ["Cl", "2m", 0.2552, 0, 0.6131], ["Cl", "2n", 0.243, 0.5, 0.6639], ["Cl", "4o", 0.2414, 0.2901, 0.1454]], "relaxed_in": "r²SCAN+rVV10", "starting_structure": "a calculated one from the Alexandria database"}, "values": {"band_gap_eV": 5.1, "gap_type": "indirect", "valence_top_at": "zone-boundary point k = (0.5, 0.5, 0)", "conduction_bottom_at": "zone-boundary point k = (0, 0, 0.5)", "least_direct_gap_eV": 5.14, "least_direct_gap_at": "zone-boundary point k = (0.5, 0.5, 0)", "band_gap_with_spin_orbit_eV": 4.98, "gap_type_with_spin_orbit": "direct, or nearly so", "least_direct_gap_with_spin_orbit_eV": 4.98}, "ground_state": {"method": "r²SCAN+rVV10", "program": "dft", "energy_above_hull_meV_per_atom": 84, "band_gap_eV": 4.36, "band_gap_with_spin_orbit_eV": 4.3, "magnetic_order": "none"}, "notes_on_the_results": {"on_the_method": {"known_error": "In our tests on ten ionic halides to which it gave 4 to 6 eV, HSE06 was 1.1 to 2.6 eV narrower than the measured band gap."}}, "run_times": {"this_property": ["HSE06 single point with band energies, 2 runs (12 atoms): 8 s (12 k-points, bands at 1 k-point) and 18 s (16 k-points, bands at 5 k-points) on 16 vCPUs (Intel Xeon).", "HSE06+SOC single point with band energies (12 atoms, 12 k-points, bands at 1 k-point): 41 s on 16 vCPUs (Intel Xeon).", "Together these used 18 vCPU-minutes."]}}